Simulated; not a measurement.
{"formula": "CaBi2Ta2O9", "space_group": "Cmc2_1", "property": "point defect", "of": {"defect": "Li on Ca's site"}, "method": {"name": "r²SCAN supercell at one k-point, searched from several starting structures in PBEsol, corrected for its size, and set against HSE06's band edges", "program": "VASP 6.6.1, with our DFT code for the band edges and the permittivity, and pydefect 0.10.1 for the correction", "known_error": "Twenty-four acceptors' levels were 0.26 eV from measured ones on average, and mostly too deep, and localised holes were up to 0.8 eV too deep; formation energies were 0.5 eV off for Schottky and Frenkel pairs, nearly all in halides, and a like calculation of neutral oxygen vacancies was 0.8 eV off."}, "notes": ["Charges from +1 to −1 were calculated, in a supercell of 112 atoms whose images lie 11.0 Å apart. There, at one mean-value k-point, away from Γ, VASP relaxed ten defect structures with PBEsol, and then, with r²SCAN, the best at each charge that the defect held. A relaxation stops, often at its first step in the second functional, once it is predicted to gain under 4 meV more in the first or 8 meV in the second, and that gain is counted. One that runs out of steps may have up to 50 meV left. The size correction (after Kumagai and Oba) uses a static permittivity of 55 to 68 by axis.", "This Li has no valence electron left to give once the defect's charge is −1, so at +1 the further holes are on the host's atoms. Only the nearest neighbours are listed, so longer bonds may be left out. In such a compound of Bi and Ta, HSE06's gap may be too wide as well as too narrow, and the levels' depths err with it. The edges' error also passes into the formation energies of charged states, and of those with a shallow or localised carrier.", "The remaining notes are on the crystal's structure and ground state.", "With spin–orbit coupling a gap in r²SCAN is usually too narrow, so it needn't be nearer the real one than the gap without."], "caution": "Some of these results are doubtful; see the notes after them.", "values": {"host_band_gap_eV": 4.25, "stable_charges": [1, 0, -1], "transition_levels": [{"charges": "+1/0", "above_valence_band_eV": null, "below_conduction_band_eV": null}, {"charges": "0/-1", "above_valence_band_eV": null, "below_conduction_band_eV": null}], "formation_energy_with_fermi_level_at_valence_band_top_eV": {"+1": 1.49, "0": null, "-1": 2.42}, "formation_energy_with_fermi_level_in_mid_gap_eV": 0.3, "growth_for_these_energies": {"favours_the_defect": "most", "chemical_potentials_from_elements_at_0_K_eV": {"Li": -3.02, "Ca": -6.28}, "in_equilibrium_with": ["O₂ gas at 1000 K and 1 bar", "solid LiTaO₃ from the Materials Project", "solid LiBi₄Ta₃O₁₄ (structure by analogy)"]}, "unpaired_electrons": {"+1": 0, "0": 1, "-1": 0}}, "structure": {"cell": {"a": 25.101, "b": 5.435, "c": 5.491}, "sites": [["Ca", "4a", 0, 0.2447, 0], ["Bi", "8b", 0.1989, 0.2213, 0.0418], ["Ta", "8b", 0.0815, 0.2525, 0.4659], ["O", "4a", 0, 0.3274, 0.4297], ["O", "8b", 0.0615, 0.0371, 0.7342], ["O", "8b", 0.0858, 0.4483, 0.1515], ["O", "8b", 0.1543, 0.1722, 0.4522], ["O", "8b", 0.251, 0.484, 0.2635]], "relaxed_in": "r²SCAN", "starting_structure": "a measured one from the Crystallography Open Database"}, "ground_state": {"method": "r²SCAN", "program": "our DFT code", "energy_above_hull_meV_per_atom": 0, "magnetic_order": "none"}, "notes_on_the_results": {"notes": ["Aligned by the mean electrostatic potential, HSE06's valence-band top lies 0.54 eV below r²SCAN's, and its conduction-band bottom 0.28 eV above r²SCAN's, whose gap is 3.43 eV with the supercell's settings. These values leave out spin–orbit coupling, which narrows the ground state's gap by 0.15 eV. Unless it is said below, a deep level stays put while those edges move, so its depth changes by that edge's shift.", "The charges' crossing (+1/−1) lies 0.47 eV above the valence-band top.", "At a charge of −1, it has 8 O at 2.27 to 2.60 Å, where Ca had 8 O at 2.36 to 2.56 Å. At a charge of +1, it has 7 O at 2.06 to 2.73 Å, where Ca had 8 O at 2.36 to 2.56 Å (of which 1 O is now 2.66 Å away), and lies 0.4 Å off the site, and one O atom has moved 1.1 Å off its site, and two O have formed a bond of 1.52 Å. At a charge of 0 the defect has the localised hole. 75% of its orbital is on one O. The O's 2 bonds to Ta, of 2.08 Å, lengthen by 0.14 Å, its bond to Li, of 2.28 Å, lengthens by 0.52 Å, and its bond to Ca, of 2.36 Å, lengthens by 0.06 Å. The O moves 0.21 Å relative to those neighbours.", "The following capture's numbers are only for information, and aren't settled, since the energy of one of its two charges isn't. At a charge of 0 the defect can capture an electron from the conduction-band bottom, which frees 3.61 eV. The atoms then move, by 4.6 amu^½ Å in mass-weighted distance, and give 1.29 eV to phonons, so the emission peaks at 2.32 eV. Of that relaxation, 0.29 eV is the correction for the cell's size, mostly for the ions' polarisation beyond it. The motion and its forces are only those within the cell. By the forces that set off that motion, the phonons' mean energy is 54 meV, and so the Huang–Rhys factor is 24. That makes the band 0.62 eV wide at half its height in the cold, and 0.70 eV at 300 K. The two states' parabolas cross 1.0 eV up, which is the classical barrier to capture without light. Any error in HSE06's gap passes into these energies.", "A hole traps itself beside it by 0.64 eV, and in the perfect crystal by 0.53 eV, so the defect hardly binds it, and the energy and levels at a charge of 0 aren't counted.", "These numbers aren't settled, and are only for information. With the Fermi level at the valence-band top, the formation energy came out at 1.78 eV at a charge of 0. A localised carrier's energy is from an orbital of the distorted cell without it, and moves with its band edge from r²SCAN to HSE06. Counted from the valence-band top, the runs put the level (+1/0) at 0.29 eV and the level (0/−1) at 0.64 eV.", "O₂ is taken as no richer than at 1000 K and 1 bar, and all else is at 0 K. With the Fermi level less than 1.83 eV below the conduction-band bottom its energy is below zero, so it would form until it had pushed the Fermi level back.", "The remaining notes are on the crystal's structure and ground state.", "Learned potentials relaxed some other structures of this formula and put them higher, and DFT didn't calculate them, so one may still be lower.", "Without spin–orbit coupling, a wide gap in r²SCAN of an oxide of Bi is typically within about 10% of the measured edge of absorption."]}, "run_times": {"this_property": ["Our DFT code, r²SCAN single point (28 atoms, 36 k-points): 22 s on 4 vCPUs (AMD EPYC).", "Our DFT code, HSE06 single point with band energies (28 atoms, 20 k-points, bands at 2 k-points): 2.3 min on 16 vCPUs (AMD EPYC).", "Our DFT code, r²SCAN single point with band energies (28 atoms, 72 k-points, bands at 4 k-points): 21 s on 16 vCPUs (AMD EPYC).", "Our DFT code, r²SCAN DFPT Γ-point phonons, permittivity and Born charges with their ground state (28 atoms, 36 k-points, further k-points of its own for the field's response): 5.5 min on 4 vCPUs (Intel Xeon 6975P-C).", "Our DFT code, r²SCAN DFPT Γ-point phonons with their ground state (28 atoms, 100 k-points): 2.7 min on 16 vCPUs (AMD EPYC).", "pydefect, finite-size charge corrections, 18 runs: 2 to 5 s each on 4 vCPUs (AMD EPYC), summing to 50 s.", "Its runs, timed or not, include those on the perfect crystal, and any on an element, but not those behind its hull of competing phases."]}}